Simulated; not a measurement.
{"material": "amorphous In₆₇Al₃₃ oxide", "nominal_atomic_percent": {"Al": 13.2, "In": 26.8, "O": 60.0}, "how_its_cells_were_made": "The learned potential PET-MAD-S 1.6 cooled 6 melts of about 100 atoms (starting temperature 3200 to 3800 K) at 71 to 240 K/ps, with its pressure corrected to DFT's, to 45% of their starting temperature, and then to 300 K in a few ps. VASP, in r²SCAN+rVV10 without spin, then relaxed each glass's atoms and volume at 0 K. Springs kept the hot anions from pairing. So fast a quench leaves more disorder than a real glass has, and the composition may really crystallise or unmix.", "cell": "Number 5 of 6. One cell's values scatter about the glass's.", "atoms_in_the_cell": {"Al": 13, "In": 27, "O": 60}, "structure": {"method": "A learned potential's quench, last relaxed in r²SCAN+rVV10 by our DFT code.", "cubic_cell_side_angstrom": 10.769, "positions_angstrom": {"Al": [[0.5, 5.26, 9.56], [8.91, 1.97, 2.89], [2.0, 6.24, 1.07], [3.99, 8.99, 1.01], [4.56, 3.02, 5.87], [2.5, 3.78, 7.64], [8.46, 9.6, 6.81], [4.33, 9.29, 7.52], [7.31, 2.4, 10.75], [4.36, 0.97, 2.29], [8.23, 5.17, 1.61], [6.83, 1.01, 4.88], [5.21, 3.64, 8.85]], "In": [[10.57, 5.34, 3.72], [10.13, 10.52, 4.41], [3.28, 0.28, 4.85], [0.24, 3.11, 1.13], [8.07, 5.4, 9.39], [5.81, 6.18, 7.17], [6.1, 3.34, 2.88], [6.97, 10.18, 2.15], [9.5, 10.58, 10.29], [1.54, 8.18, 3.84], [0.9, 2.96, 5.26], [4.7, 8.23, 4.27], [6.84, 8.76, 9.77], [1.2, 0.03, 1.6], [0.96, 10.03, 7.2], [2.25, 6.63, 6.76], [3.32, 3.53, 0.39], [7.53, 7.05, 4.37], [3.11, 5.01, 3.97], [9.94, 7.78, 1.3], [5.2, 6.13, 0.87], [2.51, 0.9, 9.49], [10.14, 2.29, 8.47], [8.02, 3.66, 6.05], [9.73, 6.45, 6.58], [6.88, 0.96, 8.01], [1.7, 8.38, 9.8]], "O": [[8.55, 2.14, 7.24], [8.18, 0.29, 3.64], [1.48, 9.95, 5.14], [10.36, 1.78, 4.1], [3.06, 2.11, 5.69], [7.81, 5.68, 6.02], [5.07, 10.49, 1.3], [1.58, 4.63, 0.4], [5.99, 2.18, 9.54], [1.88, 1.86, 0.53], [2.76, 10.02, 0.09], [6.53, 8.55, 3.34], [8.95, 6.45, 2.95], [7.37, 1.84, 1.68], [5.38, 0.86, 3.78], [8.47, 1.49, 9.79], [4.82, 3.92, 4.4], [0.2, 9.33, 0.25], [0.46, 6.87, 5.23], [3.5, 5.46, 1.94], [3.38, 8.78, 2.72], [8.38, 9.72, 8.58], [4.78, 4.73, 10.2], [8.61, 6.43, 0.42], [1.88, 5.25, 8.44], [5.53, 8.1, 0.53], [9.88, 5.7, 8.44], [7.61, 4.1, 0.21], [0.04, 9.33, 2.85], [4.6, 2.58, 1.67], [3.07, 7.47, 0.34], [2.27, 4.61, 5.94], [1.35, 3.94, 3.34], [5.6, 9.98, 8.55], [6.0, 2.08, 6.22], [7.62, 2.63, 4.21], [6.94, 7.03, 8.71], [1.09, 2.65, 7.36], [3.01, 6.99, 4.75], [4.34, 4.08, 7.29], [0.91, 6.72, 2.4], [8.66, 8.16, 5.87], [6.7, 4.4, 8.09], [9.35, 3.85, 2.32], [10.36, 3.72, 9.96], [10.03, 4.35, 5.52], [0.6, 6.74, 10.58], [4.08, 7.52, 7.6], [5.64, 6.68, 5.19], [0.42, 0.46, 8.99], [2.89, 10.24, 8.0], [8.16, 9.37, 0.64], [9.91, 10.52, 6.45], [10.09, 1.2, 1.52], [7.2, 10.6, 6.17], [1.04, 8.05, 7.85], [2.73, 0.71, 2.89], [6.58, 5.3, 2.32], [4.42, 9.64, 5.79], [3.32, 2.78, 9.07]]}}, "density": {"method": "The volume that VASP's r²SCAN+rVV10 gave after the learned potential's quench.", "known_error": "It was 4% from the measured density (root mean square) in 45 oxide glasses and dense films.", "g_per_cm3": 5.86}, "thermal_conductivity": {"method": "Calculated by the harmonic theory of Allen and Feldman, in r²SCAN+rVV10 without spin, by our plane-wave PAW DFT code. That relaxed the cell's atoms again at its volume, to 0.003 eV/Å, and found its force constants by perturbation theory, at 500 eV and Γ. They were interpolated to 4×4×4 wavevectors, with the long-ranged forces of the Born charges. A mode's diffusivity sums its couplings to the others by the heat flux, and we gave that sum's delta function a Gaussian's standard deviation of 1.2 meV, which is four spacings of the lower half of the modes. The modes have Bose–Einstein statistics, and the structure is frozen at every temperature. Anharmonicity, the long free paths of sound waves, any electrons' heat and a film's interfaces are left out.", "known_error": "It usually reads low, and it failed its check on films. For about 55 bulk oxide glasses at room temperature, it gave a median 0.8 of the measured value, and 0.65 to 1.1 for eight in ten. About a quarter of those were measured as diffusivities, which we multiplied by our own heat capacities. For 19 oxide and nitride films the median was 0.8 too, but that range was 0.5 to 1.6, and it predicted the changes between one laboratory's films no better than assuming none. In–Zn and In–Ga–Zn oxides read 0.45 to 0.75, and no oxide of Hf or Zr could be checked. Other temperatures are nearly unchecked, and the cold values can be much lower still, as Si₃N₄'s was at 100 K.", "at_300_k_w_per_m_k": 0.764, "along_x_y_and_z_at_300_k_w_per_m_k": [0.769, 0.743, 0.78], "by_temperature_w_per_m_k": {"100 K": 0.396, "150 K": 0.536, "200 K": 0.639, "250 K": 0.712, "300 K": 0.764, "400 K": 0.829, "500 K": 0.864, "600 K": 0.885}}, "dielectric_response": {"method": "Perturbation theory in r²SCAN+rVV10 by our DFT code, on a shifted 2×2×2 mesh, with the ions' part from the harmonic modes at Γ. One soft mode can dominate that part in a cell.", "known_error": "These weren't themselves checked against measurements. In 356 oxide cells both constants were a median 2% above those of a method in VASP, whose static constant erred by about 25% against measured oxides. That one was 1.6 to 1.8 times too high for five of nine films with much La or Zr, and only 0.4 to 0.6 of the four highest measured constants, those of Nb₂O₅, SrTa₂O₆, LaLuO₃ and a bismuth borate.", "electronic_dielectric_constant": 3.89, "static_dielectric_constant": 14.0, "mean_born_charges_e": {"Al": 2.84, "In": 3.2, "O": -2.06}}, "notes_on_the_results": {"remarks": ["1 of the 6 melts showed Bragg peaks at first, and ended amorphous only when cooled again, faster."]}, "run_times": ["r²SCAN+rVV10 relaxation, perturbation theory with a field and Allen–Feldman sums in our DFT code (100 atoms): 457 s on 16 vCPUs (AMD EPYC)."]}